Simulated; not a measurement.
{"formula": "PmRhTeO6", "space_group": "P-31c", "property": "effective masses", "method": {"name": "r²SCAN without spin–orbit coupling or phonons, as the bare bands' conductivity masses, averaged over each edge's carriers at 300 K", "program": "Our DFT code and BoltzTraP2 26.3.1"}, "notes": ["A carrier's mass is the harmonic mean over directions.", "The distance to the next band is the least at one k-point, among the states within 0.1 eV of the edge.", "Spin–orbit coupling on its heavy atoms can change the masses markedly.", "Real 4f levels, which are left out, can lie within the gap, and then take the place of a band edge.", "Coordinates of k are in the reciprocal axes of the conventional cell.", "The remaining notes are on the crystal's structure and ground state.", "Pm is calculated as trivalent, with its 4f electrons held in the core, so their moment and levels are left out. Its PAW file is pslibrary's, regenerated with an added f projector that was set by agreement with VASP.", "The gap in r²SCAN is usually too narrow, but the 4f levels that are left out, above all Pr's and Tb's, can really lie inside a wide gap, and make the real one narrower still.", "The ground state's values with spin–orbit coupling are our DFT code's without it, plus the changes that VASP finds in r²SCAN, since our DFT code can't add it with our PAW files that hold 4f electrons in the core."], "caution": "Some of these results are doubtful; see the notes after them.", "values": {"electron_mass_mₑ": 4.0, "electron_masses_by_direction_mₑ": {"in the ab plane": 3.4, "along c": 6.2}, "electron_density_of_states_mass_mₑ": 11, "effective_density_of_conduction_states_at_300_K_per_cm3": 8.8e+20, "conduction_bottom_at": "near k = (0.6, −0.22, 0.47)", "distance_to_the_next_conduction_band_eV": 0.0, "hole_mass_mₑ": 7.4, "hole_masses_by_direction_mₑ": {"in the ab plane": 5.6, "along c": 19}, "hole_density_of_states_mass_mₑ": 16, "effective_density_of_valence_states_at_300_K_per_cm3": 1.6e+21, "valence_top_at": "M", "distance_to_the_next_valence_band_eV": 0.0}, "structure": {"cell": {"a": 5.218, "c": 10.057}, "sites": [["Pm", "2b", 0, 0, 0], ["Rh", "2c", "1/3", "2/3", 0.25], ["Te", "2d", "2/3", "1/3", 0.25], ["O", "12i", 0.0137, 0.3689, 0.6427]], "relaxed_in": "r²SCAN", "starting_structure": "a calculated one from the Alexandria database"}, "ground_state": {"method": "r²SCAN", "program": "our DFT code", "energy_above_hull_meV_per_atom": 0, "magnetic_order_without_4f_moments": "none"}, "notes_on_the_results": {"notes": ["HSE06 puts the conduction bottom at Γ, so the electrons' masses may differ from these."], "on_the_method": {"known_error": "We have no test on bands as narrow as its electrons' and holes', whose masses depend strongly on the functional, and whose real carriers often hop as small polarons."}}, "run_times": {"this_property": ["Our DFT code, r²SCAN single point with band energies, 2 runs (18 atoms, 48 k-points): 14 s (bands at 1 k-point) and 26 s (bands at 35 k-points) on 4 vCPUs (Intel Xeon).", "Our DFT code, r²SCAN single point with band energies, 4 runs (18 atoms, 48 k-points): from 17 s (bands at 208 k-points) to 79 s (bands at 320 k-points) on 16 vCPUs (Intel Xeon), summing to 2.5 min.", "BoltzTraP2, band interpolation and Boltzmann transport (18 atoms, 11 bands, 448 irreducible k-points): 8 s on 4 vCPUs (Intel Xeon).", "Together these used 42 vCPU-minutes."]}}